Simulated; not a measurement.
{"property": "formation energy and charge levels of a defect in a 2D semiconductor or insulator", "host": "monolayer PtSe₂ (1T)", "formula": "PtSe2", "defect": "Ag on a site of Pt beside O on a site of Se", "symbol": "Ag_Pt–O_Se", "series": ["Atoms on a site of Pt, beside O on a site of Se, in monolayer PtSe₂, with what is put in changing", "Monolayers with Ag on the site of a cation beside O on the site of an anion, with the host changing"], "method": "Plane-wave PAW DFT in our DFT code, on a free-standing monolayer that repeats only in its plane, with no symmetry and no vibrations. r²SCAN+rVV10 made 89 rough relaxations in a cell of 36 sites at one k-point, from different sites, remade bonds, random moves and net spins, and from the lowest neutral shapes among 120 relaxations in a learned potential. The search had no starts from the learned potential PET-MAD. In 3,051 other cases its starts gave a neutral form over 0.1 eV (4% of a typical gap) below the other first starts' in 1.0%, and such a form of another defect in 2.4%. That test covered only neutral states. r²SCAN+rVV10 relaxed the lowest few at each charge in the main cell of 75 sites at Γ, and HSE06, which has no dispersion here, relaxed the lowest few of those, and each charge's shape at the next. r²SCAN+rVV10 also tried HSE06's lowest. rev-vdW-DF2 relaxed only r²SCAN+rVV10's lowest, or failing that HSE06's. Each of these three functionals has its own lattice, which is held. Forces were brought under 0.025 eV/Å. The charges from −2 to +2 were tried. The screened hybrid is a single point on HSE06's structure. It is r²SCAN with a share of exact exchange that follows the sheet's calculated screening, from 6% at short range to 100% at long range. Spin–orbit coupling is only in the values that name it, which are single points with any moment along the normal. Each listed charge's lowest state in the main cell was tested by our DFT code's search for lower electronic states. A charged cell is corrected to a lone defect by our own form of the dielectric-slab correction (after Komsa and others, Phys. Rev. X 4, 031044), with r²SCAN+rVV10's static polarisabilities and the far atoms' potentials.", "lab_check_and_known_error": "This kind missed its lab check for levels, sites and ionisation energies, and passed it for the type of doping. The levels were measured by tunnelling in Mo and W dichalcogenides on substrates, while these sheets are free, and are themselves uncertain by 0.1 to 0.35 eV. With spin–orbit shifts added, HSE06's one-electron levels missed 21 measured depths by 0.30 eV on average (14% of the gap, against a mark of 10%), mostly by being shallower, and ordered 87% of clearly different pairs rightly. Its charge transition levels missed 12 by 0.29 eV (15%), the screened hybrid's by 0.27 (14%), and both ordered only 55% rightly. HSE06 had the measured type of doping in 24 of 26 cases, and the site, shape or spin in 10 of 14, some of them measured on thicker crystals, and two hosts' ionisation energies missed by 3% on average. Before doubtful measurements were set aside those were 25 of 29, 10 of 15 and, for three hosts, 6%. No formation energy was checked against a measurement. In r²SCAN+rVV10, and mostly in Mo and W dichalcogenides, a cell about twice as large moved formation energies and levels by 0.02 eV on average (under 1% of the mean energy or gap), though a shallow carrier's can move by 0.2. In that functional VASP repeated 49 formation energies to 0.02 eV on average (0.7% of their mean size), and 99 levels to under 0.01 eV (0.3% of the gap). In 59 cases from across this kind, a search with three times the starts found an HSE06 state that was over 0.1 eV lower (4% of a typical gap) at 10 of 195 charges, by up to 0.85 eV, though at none in a Mo or W dichalcogenide.", "definitions": "A defect counts as named while its guests stay near their sites and no other atom leaves its own by most of a bond. Other defects of the same atoms, such as swaps, weren't searched in full. Charge transition levels are thermodynamic, between the lowest shapes and spins found at each charge, and include the weakly screened energy of charging a sheet in vacuum. Of the band gaps, only the screened hybrid's and G₀W₀'s have that energy too, so a level just beyond another method's edge (a negative depth) can be inside a free sheet's gap. The screened hybrid's depths can be a few tenths of an eV too large, as its gap is mostly wider than G₀W₀'s and lacks spin–orbit coupling. A substrate or a dielectric would narrow the gap, and make donors and acceptors shallower. A carrier spreads over the cell if its mean weight on the outer half of the atoms is over 60% of that on all. A charge that is only such a carrier isn't counted, and a method that doesn't hold a charge has no value for its levels. A defect that is positive at mid-gap acts as a donor, and one that is negative as an acceptor, while a neutral one may still be a deep trap. There two charges are given where a level lies within 0.1 eV, and a neutral defect's spread carrier counts as given up. The screening length is 2π times the in-plane polarisability. One-electron levels are Kohn–Sham eigenvalues above that method's valence band, aligned by the far atoms with no charge correction. They're among the ten bands on either side of the last filled one, less those that spread over the cell. Without spin or spin–orbit coupling each holds two electrons. HSE06's solid reservoirs have r²SCAN+rVV10's cells, which are scaled to its own minimum unless they hold layers, chains or molecules. In a limit that is rich in one of the host's elements, the monolayer sets the other's, and no further compound is considered. A method in which the monolayer is unstable against its elements has no such limits. Heights count from the bent sheet, and nearest atoms are in Å from the defect's middle, with z along the normal. Moments are Hirshfeld's. A small v is a vacancy.", "notes": ["HSE06 suits metals poorly, so its formation energies that rest on metallic Pt are less sure, though the levels don't rest on that. In HSE06, r²SCAN+rVV10 and rev-vdW-DF2 that metal has a cohesion of about 4.9, 6.1 and 5.9 eV an atom.", "Ag_Pt–O_Se(+1) has another spin within 0.05 eV in HSE06, so its spin is undecided.", "At the charge +2, HSE06 didn't hold a further hole at the defect.", "In HSE06 the charge +1 is stable over less than 0.15 eV, which is within the method's error."], "host_values": {"lattice_constants_Å": {"HSE06": [3.692], "r²SCAN+rVV10": [3.684], "rev-vdW-DF2": [3.719]}, "bonds_in_HSE06_Å": {"Pt–Se": [2.5]}, "band_gap_eV": {"HSE06": 1.98, "screened hybrid": 2.47, "r²SCAN+rVV10": 1.57, "rev-vdW-DF2": 1.3, "r²SCAN+rVV10 with spin–orbit coupling": 1.4, "G₀W₀ from r²SCAN, on HSE06's structure": 2.35}, "valence_band_from_the_vacuum_eV": {"HSE06": -6.13, "screened hybrid": -6.44, "r²SCAN+rVV10": -5.95, "rev-vdW-DF2": -5.86, "r²SCAN+rVV10 with spin–orbit coupling": -5.75}, "static_screening_length_in_r²SCAN+rVV10_Å": 45.9, "formation_energy_eV_per_formula_unit": {"HSE06": -1.55, "r²SCAN+rVV10": -1.06, "rev-vdW-DF2": -0.88}}, "formation_energy_when_neutral_eV": {"from fcc Ag, O₂ gas, fcc Pt and solid Se (P3_121)": {"HSE06": 3.47, "r²SCAN+rVV10": 2.45, "rev-vdW-DF2": 2.12}, "on the two limits": "They are lower bounds, since a guest's own compounds with the host's elements may form first, which can raise them by several eV.", "Pt-rich, with Ag from fcc Ag and O from O₂ gas": {"HSE06": 2.7, "r²SCAN+rVV10": 1.92, "rev-vdW-DF2": 1.68}, "Se-rich, with Ag from fcc Ag and O from O₂ gas": {"HSE06": 1.92, "r²SCAN+rVV10": 1.39, "rev-vdW-DF2": 1.24}}, "energy_to_part_it_into_its_two_neutral_defects_eV": {"HSE06": 0.36, "r²SCAN+rVV10": 0.3, "rev-vdW-DF2": 0.27}, "charge_with_the_Fermi_level_at_mid_gap": {"HSE06": "0 or -1", "screened hybrid": "0 or -1", "r²SCAN+rVV10": "0", "rev-vdW-DF2": "0"}, "charges_stable_within_the_gap": {"HSE06": [1, 0, -1], "screened hybrid": [1, 0, -1]}, "charge_transition_levels": [{"transition": "(+1/0)", "from_the_vacuum_eV": {"HSE06": -6.07, "screened hybrid": -6.1, "r²SCAN+rVV10": -6.11, "rev-vdW-DF2": -6.1, "r²SCAN+rVV10 with spin–orbit coupling": -6.08}, "above_the_valence_band_eV": {"HSE06": 0.06, "screened hybrid": 0.35, "r²SCAN+rVV10": -0.16, "rev-vdW-DF2": -0.24, "r²SCAN+rVV10 with spin–orbit coupling": -0.33}, "below_the_conduction_band_eV": {"HSE06": 1.92, "screened hybrid": 2.13, "r²SCAN+rVV10": 1.74, "rev-vdW-DF2": 1.54, "r²SCAN+rVV10 with spin–orbit coupling": 1.72}}, {"transition": "(0/-1)", "from_the_vacuum_eV": {"HSE06": -5.14, "screened hybrid": -5.11, "r²SCAN+rVV10": -5.02, "rev-vdW-DF2": -5.02, "r²SCAN+rVV10 with spin–orbit coupling": -5.02}, "above_the_valence_band_eV": {"HSE06": 0.99, "screened hybrid": 1.34, "r²SCAN+rVV10": 0.93, "rev-vdW-DF2": 0.84, "r²SCAN+rVV10 with spin–orbit coupling": 0.73}, "below_the_conduction_band_eV": {"HSE06": 0.99, "screened hybrid": 1.14, "r²SCAN+rVV10": 0.65, "rev-vdW-DF2": 0.47, "r²SCAN+rVV10 with spin–orbit coupling": 0.67}}, {"transition": "(-1/-2)", "from_the_vacuum_eV": {"HSE06": -3.84, "screened hybrid": -3.83, "r²SCAN+rVV10": -3.8, "rev-vdW-DF2": -3.83, "r²SCAN+rVV10 with spin–orbit coupling": -3.8}, "above_the_valence_band_eV": {"HSE06": 2.29, "screened hybrid": 2.61, "r²SCAN+rVV10": 2.15, "rev-vdW-DF2": 2.03, "r²SCAN+rVV10 with spin–orbit coupling": 1.95}, "below_the_conduction_band_eV": {"HSE06": -0.31, "screened hybrid": -0.13, "r²SCAN+rVV10": -0.57, "rev-vdW-DF2": -0.72, "r²SCAN+rVV10 with spin–orbit coupling": -0.56}}], "agreement_of_the_methods": "HSE06, r²SCAN+rVV10 and rev-vdW-DF2 agree on the sign of the formation energy from the elements, and span 1.35 eV, or 39% of the largest. HSE06, screened hybrid, r²SCAN+rVV10 and rev-vdW-DF2 agree on its charge at mid-gap, though a level lies close to there. From the vacuum, the 4 functionals' (+1/0) levels span 0.04 eV, or 2% of HSE06's gap. From the vacuum, the 4 functionals' (0/-1) levels span 0.12 eV, or 6% of HSE06's gap. From the vacuum, the 4 functionals' (-1/-2) levels span 0.04 eV, or 2% of HSE06's gap.", "states": [{"charge": 1, "method": "HSE06", "net_spin_μB": 2, "structure": "One Ag lies on a site of Pt, with 5 Se at 2.51 (×4) and 2.94 Å. One O lies 0.44 Å inwards and 0.37 Å sideways from a site of Se, with 2 Pt at 2.08 Å. The two sites are 2.50 Å apart. The Ag and the O are 2.62 Å apart.", "largest_moments_μB": ["O 0.73", "Se 0.61", "Ag 0.07", "Se 0.07", "Se 0.07", "Pt 0.07", "Pt 0.07"], "Bader_charges_e": ["Ag +0.41", "O -0.65"], "one_electron_levels_in_the_gap_eV": {"HSE06": ["1.17: up, empty, 73% on Se, 17% on Ag, 10% on Pt", "0.72: down, empty, 73% on Se, 14% on Pt, 9% on O, 5% on Ag", "0.94: down, empty, 51% on O, 29% on Se, 15% on Pt", "1.23: down, empty, 73% on Se, 17% on Ag, 10% on Pt"], "r²SCAN+rVV10 with spin–orbit coupling": ["0.01: empty", "0.25: empty", "0.60: empty", "0.67: empty"]}, "charge_correction_eV": 0.71, "nearest_atoms": ["Ag 0.00 -1.24 -0.04", "O 0.00 1.24 0.82", "Pt -1.73 1.98 -0.06", "Pt 1.74 1.98 -0.06", "Se -1.83 -2.37 1.24", "Se 1.83 -2.37 1.24", "Se 1.84 -0.16 -1.37", "Se -1.84 -0.16 -1.36", "Se 0.00 -3.75 -1.57", "Se 0.00 3.13 -1.44", "Se -1.80 4.08 1.27", "Se 1.80 4.08 1.27", "Se -3.57 0.87 1.29", "Se 3.57 0.87 1.29", "Pt -3.67 -1.26 -0.03", "Pt 3.67 -1.26 -0.03", "Pt -1.83 -4.49 -0.10", "Pt 1.83 -4.49 -0.10"], "next_states_found": [{"higher_by_eV": {"HSE06": 0.01}, "net_spin_μB": 0, "structure": "One Ag lies on a site of Pt, with 5 Se at 2.51 (×4) and 2.95 Å. One O lies 0.44 Å inwards and 0.36 Å sideways from a site of Se, with 2 Pt at 2.08 Å. The two sites are 2.50 Å apart. The Ag and the O are 2.60 Å apart. Its moments are opposed (a broken-symmetry state), so this isn't a true gap between multiplets."}, {"higher_by_eV": {"HSE06": 0.28}, "net_spin_μB": 0, "structure": "One Ag lies 0.17 Å sideways from a site of Pt, with 1 O at 2.19 Å and 5 Se at 2.54 (×3) and 2.57 (×2) Å. One O lies 0.57 Å inwards and 0.10 Å sideways from a site of Se, with 2 Pt at 2.15 Å and 1 Ag at 2.19 Å. The two sites are 2.50 Å apart. The Ag and the O are 2.19 Å apart."}]}, {"charge": 0, "method": "HSE06", "net_spin_μB": 1, "structure": "One Ag lies 0.08 Å along the normal and 0.11 Å sideways from a site of Pt, with 1 O at 2.50 Å and 5 Se at 2.51 (×4) and 2.88 Å. One O lies 0.45 Å inwards and 0.36 Å sideways from a site of Se, with 2 Pt at 2.08 Å and 1 Ag at 2.50 Å. The two sites are 2.50 Å apart. The Ag and the O are 2.50 Å apart.", "largest_moments_μB": ["Se 0.60", "Ag 0.09"], "Bader_charges_e": ["Ag +0.45", "O -0.92"], "one_electron_levels_in_the_gap_eV": {"HSE06": ["1.24: up, empty, 73% on Se, 17% on Ag, 10% on Pt", "0.91: down, empty, 77% on Se, 11% on Pt, 9% on Ag", "1.31: down, empty, 73% on Se, 17% on Ag, 11% on Pt"], "r²SCAN+rVV10 with spin–orbit coupling": ["0.02: filled", "0.44: empty", "0.61: empty", "0.70: empty"]}, "nearest_atoms": ["Ag 0.00 -1.19 0.00", "O 0.00 1.19 0.77", "Pt -1.73 1.92 -0.14", "Pt 1.73 1.92 -0.14", "Se 1.84 -2.38 1.24", "Se -1.84 -2.38 1.24", "Se 1.84 -0.21 -1.40", "Se -1.84 -0.21 -1.40", "Se 0.00 -3.66 -1.46", "Se 0.00 3.06 -1.49", "Se -1.78 4.00 1.22", "Se 1.78 4.00 1.22", "Se 3.56 0.84 1.24", "Se -3.56 0.84 1.24", "Pt 3.67 -1.29 -0.06", "Pt -3.67 -1.29 -0.06", "Pt 1.83 -4.52 -0.06", "Pt -1.83 -4.52 -0.06"], "next_states_found": [{"higher_by_eV": {"HSE06": 0.41}, "net_spin_μB": 3, "structure": "One Ag lies 0.06 Å along the normal and 0.21 Å sideways from a site of Pt, with 1 O at 2.29 Å and 5 Se at 2.69 (×3) and 2.71 (×2) Å. One O lies 0.53 Å inwards and 0.27 Å sideways from a site of Se, with 2 Pt at 2.10 Å and 1 Ag at 2.29 Å. The two sites are 2.50 Å apart. The sheet bends by 0.1 Å across the cell. The Ag and the O are 2.29 Å apart."}]}, {"charge": -1, "method": "HSE06", "net_spin_μB": 0, "structure": "One Ag lies 0.06 Å sideways from a site of Pt, with 5 Se at 2.50 (×4) and 3.05 Å. One O lies 0.42 Å inwards and 0.43 Å sideways from a site of Se, with 2 Pt at 2.07 Å. The two sites are 2.50 Å apart. The Ag and the O are 2.64 Å apart.", "Bader_charges_e": ["Ag +0.46", "O -0.91"], "one_electron_levels_in_the_gap_eV": {"HSE06": ["0.06: filled, 57% on Se, 26% on O, 14% on Pt", "0.46: filled, 83% on Se, 12% on Pt, 5% on Ag", "1.50: empty, 70% on Se, 16% on Ag, 13% on Pt"], "r²SCAN+rVV10 with spin–orbit coupling": ["0.21 (×2): filled", "0.42 (×2): filled", "0.93 (×2): empty"]}, "charge_correction_eV": 0.76, "nearest_atoms": ["Ag 0.00 -1.25 -0.05", "O 0.00 1.25 0.80", "Pt -1.72 1.92 -0.13", "Pt 1.72 1.92 -0.13", "Se 1.82 -2.41 1.21", "Se -1.82 -2.41 1.21", "Se 1.83 -0.20 -1.40", "Se -1.83 -0.20 -1.40", "Se 0.00 3.07 -1.49", "Se 0.00 -3.87 -1.61", "Se -1.78 4.01 1.22", "Se 1.78 4.01 1.22", "Se 3.55 0.83 1.24", "Se -3.55 0.83 1.24", "Pt 3.66 -1.30 -0.06", "Pt -3.66 -1.30 -0.07", "Pt -1.84 -4.54 -0.08", "Pt 1.84 -4.54 -0.08"], "next_states_found": [{"higher_by_eV": {"HSE06": 0.23}, "net_spin_μB": 2, "structure": "One Ag lies 0.16 Å sideways from a site of Pt, with 1 O at 2.34 Å and 5 Se at 2.63 (×2), 2.66 (×2) and 2.68 Å. One O lies 0.53 Å inwards and 0.26 Å sideways from a site of Se, with 2 Pt at 2.10 Å and 1 Ag at 2.34 Å. The two sites are 2.50 Å apart. The Ag and the O are 2.34 Å apart."}]}, {"charge": -2, "method": "HSE06", "net_spin_μB": 1, "structure": "One Ag lies 0.05 Å along the normal and 0.08 Å sideways from a site of Pt, with 5 Se at 2.60 (×4) and 3.00 Å. One O lies 0.44 Å inwards and 0.42 Å sideways from a site of Se, with 2 Pt at 2.07 Å. The two sites are 2.50 Å apart. The Ag and the O are 2.59 Å apart.", "largest_moments_μB": ["Ag 0.21", "Se 0.16", "Se 0.16", "Se 0.16", "Se 0.16"], "Bader_charges_e": ["Ag +0.47", "O -0.91"], "one_electron_levels_in_the_gap_eV": {"HSE06": ["0.18: up, filled, 82% on Se, 14% on Pt", "0.22: up, filled, 47% on Se, 32% on O, 16% on Pt", "0.63: up, filled, 79% on Se, 12% on Pt, 8% on Ag", "0.99: up, filled, 73% on Se, 16% on Ag, 11% on Pt", "0.10: down, filled, 65% on Se, 22% on O, 10% on Pt", "0.28: down, filled, 56% on Se, 23% on O, 16% on Pt, 5% on Ag", "0.34: down, filled, 78% on Se, 16% on Pt, 5% on Ag", "0.69: down, filled, 77% on Se, 12% on Pt, 9% on Ag", "1.79: down, empty, 66% on Se, 19% on Pt, 15% on Ag"], "r²SCAN+rVV10 with spin–orbit coupling": ["0.13: filled", "0.20: filled", "0.32: filled", "0.35: filled", "0.58: filled", "0.64: filled", "0.88: filled", "1.20: empty"]}, "charge_correction_eV": 3.05, "nearest_atoms": ["Ag 0.00 -1.23 -0.04", "O 0.00 1.23 0.76", "Pt -1.72 1.92 -0.15", "Pt 1.72 1.92 -0.15", "Se 1.90 -2.44 1.26", "Se -1.90 -2.44 1.26", "Se 1.92 -0.17 -1.45", "Se -1.92 -0.17 -1.45", "Se 0.00 3.06 -1.50", "Se 0.00 -3.82 -1.55", "Se -1.77 4.02 1.22", "Se 1.77 4.02 1.22", "Se 3.54 0.83 1.23", "Se -3.54 0.83 1.23", "Pt 3.67 -1.30 -0.07", "Pt -3.67 -1.30 -0.07", "Pt 1.85 -4.54 -0.06", "Pt -1.85 -4.54 -0.06"]}], "lowest_neutral_shapes_of_the_search": [{"method": "r²SCAN+rVV10, roughly, in the small cell", "above_the_lowest_eV": 0.0, "net_spin_μB": 1, "structure": "One Ag lies 0.11 Å sideways from a site of Pt, with 1 O at 2.41 Å and 5 Se at 2.52, 2.54 (×3) and 2.79 Å. One O lies 0.49 Å inwards and 0.26 Å sideways from a site of Se, with 2 Pt at 2.12 Å and 1 Ag at 2.41 Å. The two sites are 2.51 Å apart. The Ag and the O are 2.41 Å apart."}, {"method": "r²SCAN+rVV10, roughly, in the small cell", "above_the_lowest_eV": 1.22, "net_spin_μB": 1, "structure": "One Ag lies 0.47 Å along the normal and 0.26 Å sideways from a site of Pt, with 1 O at 2.11 Å and 4 Se at 2.50, 2.54, 2.56 and 2.88 Å. From it, that site's other neighbours are 1 Se at 3.30 Å. One O lies 0.34 Å from the sheet's middle plane, with 1 Se at 1.78 Å, 1 Ag at 2.11 Å and 1 Pt at 2.12 Å. A site of Se is empty, and around it Pt–Pt is 3.88 Å, against 3.68 Å in the perfect sheet. The two sites are 2.51 Å apart. The sheet bends by 0.1 Å across the cell. The Ag and the O are 2.11 Å apart."}, {"method": "r²SCAN+rVV10, roughly, in the small cell", "above_the_lowest_eV": 1.38, "net_spin_μB": 1, "structure": "One Ag lies 1.28 Å along the normal and 0.37 Å sideways from a site of Pt, with 1 O at 2.30 Å and 3 Se at 2.44, 2.52 and 2.88 Å. From it, that site's other neighbours are 2 Se at 3.27 and 3.65 Å. One O lies 1.05 Å inwards and 0.91 Å sideways from a site of Se, with 1 Se at 1.79 Å, 1 Pt at 2.15 Å and 1 Ag at 2.30 Å. From it, that site's other neighbours are 1 Pt at 3.07 Å. The two sites are 2.50 Å apart. The sheet bends by 0.1 Å across the cell. The Ag and the O are 2.30 Å apart."}], "run_times": ["r²SCAN+rVV10 single point in our DFT code (36 atoms): 16 s on 4 vCPUs (AMD EPYC).", "r²SCAN+rVV10 rough relaxations of the search, up to eight in turn, in our DFT code, 20 runs (36 atoms): 69 to 1,523 s each on 4 vCPUs (AMD EPYC 9755).", "relaxations with a learned potential, and not DFT (36 atoms): 3 s on one shared H100.", "r²SCAN+rVV10 single point in our DFT code, 6 runs (75 atoms): 33 to 185 s each on 16 vCPUs (AMD EPYC, AMD EPYC 9755).", "r²SCAN+rVV10 relaxation in our DFT code, 13 runs (75 atoms): 129 to 999 s each on 16 vCPUs (AMD EPYC 9755).", "HSE06 single point in our DFT code (75 atoms): 195 s on 16 vCPUs (AMD EPYC).", "HSE06 relaxation in our DFT code, 12 runs (75 atoms): 14 to 45 s each on one H100.", "HSE06 search for a lower electronic state in our DFT code, 4 runs (75 atoms): 37 to 52 s each on one H100.", "r²SCAN+rVV10 search for a lower electronic state in our DFT code, 5 runs (75 atoms): 377 to 1,192 s each on 16 vCPUs (AMD EPYC 9755).", "screened hybrid single point in our DFT code (75 atoms): 23 s on one H200.", "screened hybrid single point with a search for a lower electronic state in our DFT code, 4 runs (75 atoms): 44 to 100 s each on one H100.", "rev-vdW-DF2 single point in our DFT code (75 atoms): 33 s on 16 vCPUs (AMD EPYC).", "rev-vdW-DF2 relaxation with a search for a lower electronic state in our DFT code, 4 runs (75 atoms): 150 to 415 s each on 16 vCPUs (AMD EPYC 9755).", "r²SCAN+rVV10 spin–orbit single point in our DFT code (75 atoms): 12 s on one H100.", "r²SCAN+rVV10 spin–orbit single point with a search for a lower electronic state in our DFT code, 4 runs (75 atoms): 25 to 50 s each on one H100."]}